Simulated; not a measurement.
{"step": "cyclo[CH2CH2CH2CH2CH2CH]* → cyclo[CH2CH2CH2CH2CHCH]* + H*", "face": "Rh(111)", "about": "Part of a network of reactions for the thermal atomic layer deposition of Rh on itself. The slab was cut from the crystal at rev-vdW-DF2's lattice (a = 3.811 Å), and is 6.6 Å thick, with its lowest 50% of atoms held. In rev-vdW-DF2's tests of this slab with Cl, CO and an adatom, a finer k-mesh than the energies' moved an energy of adsorption by up to 0.01 eV (0.6%), a wider cell (where the site was the same) by 0.04 eV (2.1%), and more held layers by 0.06 eV (3.0%), where the percentages are of those energies' mean size. The clean slab has no moment in rev-vdW-DF2, but r²SCAN+rVV10 has a magnetic state that is 3 meV an atom lower, which isn't used.", "method": "Plane-wave PAW DFT in our DFT code. rev-vdW-DF2 made the structures and vibrations, from starts that learned potentials proposed, and r²SCAN+rVV10, optB88-vdW and RPBE are single points on those structures. optB88-vdW is close kin to rev-vdW-DF2, so their agreement shows little, and RPBE has no dispersion, so it binds large fragments too weakly. A star marks what is adsorbed. Each fragment is alone in its cell on a clean face, where a film that grows is crowded and rough. Energies are electronic, with no zero-point energy unless they say so. The slab is Rh64, with its lowest 32 atoms held, in a cell of 1.01 nm² by 25 Å, with a dipole correction. Its k-mesh is 2×2 shifted for structures and 3×3 shifted for energies, which are extrapolated from a Gaussian smearing of 0.2 eV. Each energy had a search for lower electronic states. rev-vdW-DF2's also tested for a magnet, and the other methods have spin only where it found one. Wavenumbers are with the slab held still, so by the reduced mass the stretch of a bond to one of its atoms is too low, by up to about half where that atom is much the lighter. Reactants and products are each at their lowest found, and apart, from runs that aren't among those timed here. Atoms count as bonded within 1.22 times the sum of their covalent radii plus 0.1 Å, and hollows of different stacking aren't told apart.", "search": "The learned potential PET-MAD began 18 scans and 40 guesses with the bonds half made, and refined the lowest, which it also tried at 24 other places. Another learned potential climbed from 32 copies of the lowest tops. DFT tried 3 of the lowest paths, and a lower one may exist. Moves between sites and conformers are taken to be faster than the step. One calculator jumped between all these structures, which is the likely cause of any warning on its trajectory's energy.", "known_errors": ["Against 15 barriers of small molecules on Ru, Rh, Ir and NiAl, derived from measurements (three are those of functionals that match molecular beams, one of them RPBE), the mean absolute error was 0.41 eV (46% of the mean size) in rev-vdW-DF2, 0.50 (55%) in r²SCAN+rVV10, 0.35 (39%) in optB88-vdW and 0.16 (18%) in RPBE. On average rev-vdW-DF2 put the 7 from the gas 0.56 eV (77%) too low, the 5 splittings on the surface 0.29 eV (31%) too low and the 3 recombinations 0.28 eV (22%) too high. In rev-vdW-DF2, 29 differences between them of over 0.2 eV (0.87 on average) were 58% off, and 86% had the right sign. So rev-vdW-DF2 missed our pass mark (0.2 eV and 25%, with differences under 50% off and 85% right in sign). RPBE met it. Trends between faces are barely tested. No measured case had a halogen, a precursor or a large ligand, or was on Mo or a silicide.", "A random 162 steps were searched again on PET-MAD alone, about three times as hard and from another seed. In rev-vdW-DF2 its top was over 0.1 eV lower (about 14% of a typical barrier) in 24, and that much higher in 11. Only 10 of the lower ones were converged saddles that lead to the products, and those were at most 0.5 eV lower.", "As a test of the program alone, VASP made r²SCAN+rVV10 single points on the same structures for 1099 steps of smaller fragments without spin. Its barriers differed from our DFT code's by a mean 0.004 eV (0.6% of their mean size), and by at most 0.03."], "outcome": "The top is a saddle that was converged on DFT's forces, with a negative curvature along its mode. DFT relaxations from its two sides gave the structures before and after it. Those could stop at 0.05 eV/Å, so either may be a shelf and no true minimum.", "top_above_the_reactants_eV": {"rev-vdW-DF2": 0.5, "r²SCAN+rVV10": 0.5, "optB88-vdW": 0.56, "RPBE": 0.51, "range": "0.06 eV, 12% of their mean size (0.06 eV without RPBE)"}, "reaction_energy_eV": {"rev-vdW-DF2": -0.34, "r²SCAN+rVV10": -0.44, "optB88-vdW": -0.25, "RPBE": -0.21, "range": "0.23 eV, 74% of their mean size (0.19 eV without RPBE)", "signs": "agree"}, "rates": {"about": "By transition-state theory, at kT/h over the highest in free energy of the top and the two sides, with no tunnelling, diffusion or count of equivalent paths. Where two fragments meet, a constant is per site, and is to be multiplied by both coverages. The adsorbate's atoms vibrate harmonically on a rigid slab, with imaginary modes and those under 50 cm⁻¹ raised to that, which understates the entropy of what is loosely bound.", "°C": [200, 300, 400], "forward": {"rev-vdW-DF2_zero_point_change_to_the_top_eV": -0.06, "rev-vdW-DF2_prefactor_over_the_top_at_300_°C_per_s": "6.9e+12", "log10_rate_constant_per_s": {"rev-vdW-DF2": [8.1, 9.0, 9.6], "r²SCAN+rVV10": [8.2, 9.0, 9.6], "optB88-vdW": [7.5, 8.4, 9.1], "RPBE": [8.0, 8.9, 9.5], "range": [0.7, 0.6, 0.5], "range_without_RPBE": [0.7, 0.6, 0.5]}}, "backward": {"rev-vdW-DF2_zero_point_change_to_the_top_eV": 0.06, "rev-vdW-DF2_prefactor_over_the_top_at_300_°C_per_s": "8.7e+12", "log10_rate_constant_per_s": {"rev-vdW-DF2": [3.3, 5.0, 6.2], "r²SCAN+rVV10": [2.3, 4.2, 5.5], "optB88-vdW": [3.6, 5.3, 6.4], "RPBE": [4.7, 6.1, 7.1], "range": [2.4, 1.9, 1.6], "range_without_RPBE": [1.3, 1.1, 0.9]}}}, "in_rev-vdW-DF2": {"apart": {"cyclo[CH2CH2CH2CH2CH2CH]*": "C to 1 Rh", "cyclo[CH2CH2CH2CH2CHCH]*": "C to 1 Rh (×2)", "H*": "H to 3 Rh"}, "along_the_path": {"before": {"eV_against_the_top_on_the_structures_mesh": -0.48, "parting_C15–H16_Å": 1.11, "bonded": "C to 1 Rh"}, "top": {"eV_against_the_top_on_the_structures_mesh": 0.0, "parting_C15–H16_Å": 1.22, "bonded": "C to 1 Rh (×2); H to 1 Rh"}, "after": {"eV_against_the_top_on_the_structures_mesh": -0.49, "parting_C15–H16_Å": 2.3, "bonded": "C to 1 Rh (×2); H to 3 Rh"}}, "at_the_top": {"bonds_to_the_slab_Å": {"C1–Rh(s)": [2.12], "C15–Rh(s)": [2.43], "H16–Rh(s)": [1.95]}, "own_bonds_Å": {"C1–C3": 1.51, "C3–C6": 1.52, "C6–C9": 1.53, "C9–C12": 1.53, "C1–C15": 1.49, "C12–C15": 1.53, "C15–H16": 1.22}, "bader_charge_e": 0.05, "bader_charges_e": {"C1": -0.1, "C3": 0.03, "C6": 0.04, "C9": 0.05, "C12": 0.04, "C15": -0.05}, "work_function_eV": {"clean": 5.43, "with_it": 4.28}, "d_band_centre_of_the_bonded_atoms_when_clean_eV": -1.77, "largest_move_of_a_slab_atom_Å": 0.29, "wavenumbers_cm-1": "195i 48 62 88 115 149 203 327 372 434 448 604 694 760 784 819 858 871 928 964 998 1025 1054 1077 1090 1129 1152 1214 1230 1271 1286 1303 1306 1318 1336 1337 1389 1396 1406 1435 1693 2675 2726 2800 2872 2898 2910 2933 2969 2973 2975", "structure_Å": "C1 0.00 0.00 2.24; H2 0.89 0.64 2.30; C3 -1.20 0.69 2.85; H4 -1.57 1.52 2.20; H5 -0.85 1.22 3.76; C6 -2.34 -0.25 3.23; H7 -3.12 0.31 3.76; H8 -2.83 -0.64 2.30; C9 -1.82 -1.42 4.05; H10 -2.65 -2.06 4.38; H11 -1.33 -1.04 4.97; C12 -0.83 -2.25 3.23; H13 -0.39 -3.07 3.83; H14 -1.40 -2.75 2.42; C15 0.29 -1.42 2.61; H16 0.66 -2.05 1.64; H17 1.25 -1.49 3.16; Rh(s) 0.00 -0.81 0.28"}}, "run_times": ["a search for a fragment's poses with the learned potential PET-MAD (81 atoms): 660 s on 16 vCPUs (AMD EPYC).", "a search for a step's saddles with the learned potential PET-MAD (81 atoms): 1,319 s on 16 vCPUs (AMD EPYC).", "rev-vdW-DF2 search for a saddle and its ends in our DFT code, with the learned potential PET-MAD choosing the steps (81 atoms): 1,303 s on 16 vCPUs (AMD EPYC).", "rev-vdW-DF2 relaxation of a slab in our DFT code (64 atoms): 27 s on 16 vCPUs (AMD EPYC).", "rev-vdW-DF2 single point on a slab in our DFT code, with a search for lower electronic states, 3 runs (64 to 81 atoms): 18 to 341 s each on 16 vCPUs (AMD EPYC).", "r²SCAN+rVV10 single point on a slab in our DFT code, with a search for lower electronic states, 2 runs (64 to 81 atoms): 101 to 221 s each on 16 vCPUs (AMD EPYC).", "optB88-vdW single point on a slab in our DFT code, with a search for lower electronic states, 2 runs (64 to 81 atoms): 40 to 82 s each on 16 vCPUs (AMD EPYC).", "RPBE single point on a slab in our DFT code, with a search for lower electronic states, 2 runs (64 to 81 atoms): 29 to 64 s each on 16 vCPUs (AMD EPYC).", "searches for saddles and their ends with a learned potential, and not DFT (81 atoms): 22 s on one shared H100.", "rev-vdW-DF2 force constants of an adsorbate by finite differences in our DFT code, 3 runs (81 atoms): 537 to 748 s each on 16 vCPUs (AMD EPYC)."]}